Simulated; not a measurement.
{"formula": "CaIn2Te4", "space_group": "Cccm", "property": "electronic permittivity and Born charges", "method": {"name": "HSE06 perturbation theory, with the ions held, on the structure from r²SCAN+rVV10", "program": "dft", "known_error": "In our tests of HSE06 on 19 crystals without moments, the electronic permittivity was typically 2% from the measured one, and at worst 35% too low."}, "notes": ["The indices and the reflectance, at normal incidence, hold well below the gap and above the vibrations, and the polarisability is by Clausius and Mossotti's relation. A single permittivity is a mean over directions, and the single index and the reflectance follow from the mean electronic permittivity. The principal indices are listed lowest first, and the birefringence is their spread.", "Tensors have x along a and y in the plane of a and b, and a Born tensor is that of the atom at its site's listed position, with a row for each direction of the field. An element's sites are numbered in the structure's order.", "The structure's stability wasn't tested in HSE06.", "The values leave out spin–orbit coupling.", "The remaining notes are on the crystal's structure and ground state.", "Without spin–orbit coupling, a narrow gap in r²SCAN+rVV10 of a compound of Sb, Te, Hg or Tl can be too wide as well as too narrow."], "caution": "Some of these results are doubtful; see the notes after them.", "values": {"electronic_permittivity": 8.64, "refractive_index": 2.94, "principal_refractive_indices": [2.736, 2.785, 3.267], "birefringence": 0.531, "reflectance_below_the_gap": 0.242, "electronic_polarisability_Å3_per_formula_unit": 40.7, "electronic_permittivity_tensor": [[10.7, 0, 0], [0, 7.76, 0], [0, 0, 7.48]], "born_charges_e": [{"site": "Ca", "mean": 2.82, "tensor": [[2.17, 0, 0], [0, 3.12, 0], [0, 0, 3.18]]}, {"site": "In", "mean": 3.01, "tensor": [[3.84, -0.38, 0], [0.06, 2.68, 0], [0, 0, 2.51]]}, {"site": "Te1", "mean": -2.2, "tensor": [[-2.5, -0.28, 0], [-0.39, -1.86, 0], [0, 0, -2.24]]}, {"site": "Te2", "mean": -2.22, "tensor": [[-2.43, 0.17, 0], [0.21, -2.38, 0], [0, 0, -1.86]]}]}, "structure": {"cell": {"a": 7.168, "b": 11.482, "c": 11.538}, "sites": [["Ca", "4a", 0, 0, 0.25], ["In", "8l", 0.0032, 0.2699, 0], ["Te", "8k", 0.25, 0.25, 0.1885], ["Te", "8l", 0.2207, 0.9365, 0]], "relaxed_in": "r²SCAN+rVV10", "starting_structure": "a calculated one from the Alexandria database"}, "ground_state": {"method": "r²SCAN+rVV10", "program": "dft", "energy_above_hull_meV_per_atom": 33, "magnetic_order": "none"}, "notes_on_the_results": {"notes": ["Where the gap without exact exchange is narrow or closed, as it is here, HSE06's electronic permittivity can be far off.", "The remaining notes are on the crystal's structure and ground state.", "Learned potentials relaxed some other structures of this formula and put them higher, and DFT didn't calculate them, so one may still be lower."]}, "run_times": {"this_property": ["HSE06 single point (14 atoms, 18 k-points): 27 s on 16 vCPUs (AMD EPYC).", "HSE06 DFPT permittivity and Born charges with their ground state (14 atoms, 18 k-points, further k-points of its own for the field's response): 6.6 min on 32 vCPUs (AMD EPYC).", "Together these used 3.7 vCPU-hours."]}}